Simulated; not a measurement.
{"formula": "Au2SnTe3", "space_group": "P-3m1", "property": "plasma frequency and Fermi velocity", "method": {"name": "r²SCAN+rVV10", "program": "The DFT code and BoltzTraP2 26.3.1", "known_error": "In our tests on 28 metals, its plasma frequencies missed the measured ones by 13% in the median and were mostly too high, most of all in the magnets Fe and FeSn, at 1.7 and 2.6 times the measured."}, "notes": ["BoltzTraP2 interpolated the bands from 4395 irreducible k-points. The sums over the Fermi surface are at 300 K, without spin–orbit coupling. The plasma frequency is Drude's, unscreened. All electrons are taken to have one mean free path λ, which isn't calculated. Correlations that make electrons heavier are left out."], "values": {"plasma_frequency_eV": 4.62, "rms_fermi_velocity_1e5_m_per_s": 7.28, "resistivity_times_mean_free_path_1e-16_ohm_m2": 18.0, "lowest_plasma_frequency_eV": 4.48, "highest_plasma_frequency_eV": 4.88, "resistivity_times_mean_free_path_along_best_axis_1e-16_ohm_m2": 16.4, "resistivity_times_mean_free_path_along_worst_axis_1e-16_ohm_m2": 19.0}, "structure": {"cell": {"a": 8.308, "c": 5.175}, "sites": [["Au", "1a", 0, 0, 0], ["Au", "3e", 0.5, 0, 0], ["Sn", "2d", "1/3", "2/3", 0.32], ["Te", "6i", 0.1727, 0.8273, 0.712]], "relaxed_in": "r²SCAN+rVV10", "starting_structure": "a calculated one from the Alexandria database"}, "ground_state": {"method": "r²SCAN+rVV10", "program": "dft", "energy_above_hull_meV_per_atom": 53, "magnetic_order": "none"}, "notes_on_the_results": {"notes": ["The plasma frequency is 4.48 eV in the ab plane and 4.88 along c, with a root mean square of 4.62. On their own k-mesh, these sums have 0.40 states per eV and atom at the Fermi level.", "The resistivity times λ is 19.0 × 10⁻¹⁶ Ω m² in the ab plane and 16.4 along c, with a harmonic mean of 18.0."]}, "run_times": {"this_property": ["r²SCAN+rVV10 single point with band energies, 15 runs (12 atoms, 180 k-points): from 15 s (bands at 31 k-points) to 85 s (bands at 1,099 k-points) on 16 vCPUs (Intel Xeon), summing to 14 min.", "BoltzTraP2, band interpolation and Boltzmann transport, 5 runs (12 atoms): from 5 s (4 bands, 31 irreducible k-points) to 22 s (5 bands, 1,429 irreducible k-points) on 4 vCPUs (AMD EPYC), summing to 53 s.", "BoltzTraP2, band interpolation and Boltzmann transport (12 atoms, 5 bands, 4,395 irreducible k-points): 71 s on 32 vCPUs (Intel Xeon).", "Together these used 4.4 vCPU-hours."]}}